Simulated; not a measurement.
{"step": "Ru(chd)(CO)* → Ru(chd)* + CO*", "abbreviations": {"chd": "1,3-cyclohexadiene, C6H8"}, "face": "CsCl-type RuSi(110)", "about": "Part of a network of reactions for the thermal atomic layer deposition of RuSi on itself. The slab was cut from the crystal at rev-vdW-DF2's lattice (a = 2.931 Å), and is 6.3 Å thick, with its lowest 50% of atoms held and Ru and Si outermost. In rev-vdW-DF2 it had the lowest surface energy of 8 endings of 5 low-index faces that aren't polar, each in its smallest cell, at chemical potentials midway between those of the film's equilibria with its two neighbouring solids. In rev-vdW-DF2's tests of this slab with Cl, CO and an adatom, a finer k-mesh than the energies' moved an energy of adsorption by up to 0.03 eV (1.5%), a wider cell (where the site was the same) by 0.02 eV (1.1%), and more held layers by 0.04 eV (2.2%), where the percentages are of those energies' mean size. The film is taken to be this form of the crystal, though it may grow in another, or be amorphous.", "method": "Plane-wave PAW DFT in our DFT code. rev-vdW-DF2 made the structures and vibrations, from starts that learned potentials proposed, and r²SCAN+rVV10, optB88-vdW and RPBE are single points on those structures. optB88-vdW is close kin to rev-vdW-DF2, so their agreement shows little, and RPBE has no dispersion, so it binds large fragments too weakly. A star marks what is adsorbed. Each fragment is alone in its cell on a clean face, where a film that grows is crowded and rough. Energies are electronic, with no zero-point energy unless they say so. The slab is Ru32Si32, with its lowest 32 atoms held, in a cell of 0.97 nm² by 25 Å, with a dipole correction. Its k-mesh is 2×2 shifted for structures and 3×3 for energies, which are extrapolated from a Gaussian smearing of 0.2 eV. Each energy had a search for lower electronic states. rev-vdW-DF2's also tested for a magnet, and the other methods have spin only where it found one. Wavenumbers are with the slab held still, so by the reduced mass the stretch of a bond to one of its atoms is too low, by up to about half where that atom is much the lighter. Reactants and products are each at their lowest found, and apart, from runs that aren't among those timed here. Atoms count as bonded within 1.22 times the sum of their covalent radii plus 0.1 Å, and hollows of different stacking aren't told apart.", "search": "The learned potential PET-MAD began 18 scans and 40 guesses with the bonds half made, and refined the lowest, which it also tried at 24 other places. Another learned potential climbed from 32 copies of the lowest tops. DFT tried 3 of the lowest paths, and a lower one may exist. Moves between sites and conformers are taken to be faster than the step. One calculator jumped between all these structures, which is the likely cause of any warning on its trajectory's energy.", "known_errors": ["Against 15 barriers of small molecules on Ru, Rh, Ir and NiAl, derived from measurements (three are those of functionals that match molecular beams, one of them RPBE), the mean absolute error was 0.41 eV (46% of the mean size) in rev-vdW-DF2, 0.50 (55%) in r²SCAN+rVV10, 0.35 (39%) in optB88-vdW and 0.16 (18%) in RPBE. On average rev-vdW-DF2 put the 7 from the gas 0.56 eV (77%) too low, the 5 splittings on the surface 0.29 eV (31%) too low and the 3 recombinations 0.28 eV (22%) too high. In rev-vdW-DF2, 29 differences between them of over 0.2 eV (0.87 on average) were 58% off, and 86% had the right sign. So rev-vdW-DF2 missed our pass mark (0.2 eV and 25%, with differences under 50% off and 85% right in sign). RPBE met it. Trends between faces are barely tested. No measured case had a halogen, a precursor or a large ligand, or was on Mo or a silicide.", "In all 26 whole reactions that were checked against tabulated enthalpies (of metal halides, carbonyls and RuO₄), all four methods put the way from the gaseous precursor to the film too far uphill, by a mean 1.6 to 1.9 eV a molecule (47% to 57% of the mean size). Their spread doesn't show this error, and how it's shared among the steps is unknown.", "A random 162 steps were searched again on PET-MAD alone, about three times as hard and from another seed. In rev-vdW-DF2 its top was over 0.1 eV lower (about 14% of a typical barrier) in 24, and that much higher in 11. Only 10 of the lower ones were converged saddles that lead to the products, and those were at most 0.5 eV lower.", "As a test of the program alone, VASP made r²SCAN+rVV10 single points on the same structures for 1099 steps of smaller fragments without spin. Its barriers differed from our DFT code's by a mean 0.004 eV (0.6% of their mean size), and by at most 0.03."], "outcome": "The top is a saddle that was converged on DFT's forces, with a negative curvature along its mode. DFT relaxations from its two sides gave the structures before and after it. Those could stop at 0.05 eV/Å, so either may be a shelf and no true minimum.", "top_above_the_reactants_eV": {"rev-vdW-DF2": 0.64, "r²SCAN+rVV10": 0.72, "optB88-vdW": 0.58, "RPBE": 0.78, "range": "0.20 eV, 29% of their mean size (0.14 eV without RPBE)"}, "reaction_energy_eV": {"rev-vdW-DF2": 0.18, "r²SCAN+rVV10": 0.17, "optB88-vdW": 0.14, "RPBE": 0.01, "range": "0.17 eV, 136% of their mean size (0.04 eV without RPBE)", "signs": "too near zero to tell"}, "rates": {"about": "By transition-state theory, at kT/h over the highest in free energy of the top and the two sides, with no tunnelling, diffusion or count of equivalent paths. Where two fragments meet, a constant is per site, and is to be multiplied by both coverages. The adsorbate's atoms vibrate harmonically on a rigid slab, with imaginary modes and those under 50 cm⁻¹ raised to that, which understates the entropy of what is loosely bound.", "°C": [200, 300, 400], "forward": {"rev-vdW-DF2_zero_point_change_to_the_top_eV": -0.04, "rev-vdW-DF2_prefactor_over_the_top_at_300_°C_per_s": "3.3e+12", "log10_rate_constant_per_s": {"rev-vdW-DF2": [6.1, 7.3, 8.1], "r²SCAN+rVV10": [5.2, 6.5, 7.4], "optB88-vdW": [6.7, 7.7, 8.5], "RPBE": [4.5, 6.0, 7.0], "range": [2.2, 1.7, 1.5], "range_without_RPBE": [1.5, 1.2, 1.1]}}, "backward": {"rev-vdW-DF2_zero_point_change_to_the_top_eV": -0.03, "rev-vdW-DF2_prefactor_over_the_top_at_300_°C_per_s": "6.7e+11", "log10_rate_constant_per_s": {"rev-vdW-DF2": [7.3, 8.1, 8.6], "r²SCAN+rVV10": [6.2, 7.2, 7.9], "optB88-vdW": [7.4, 8.2, 8.7], "RPBE": [3.9, 5.3, 6.3], "range": [3.5, 2.9, 2.4], "range_without_RPBE": [1.2, 1.0, 0.8]}}}, "in_rev-vdW-DF2": {"apart": {"Ru(chd)(CO)*": "Ru to 2 Ru and 2 Si; C to 1 Ru", "Ru(chd)*": "Ru to 2 Ru and 2 Si", "CO*": "C to 1 Ru"}, "along_the_path": {"before": {"eV_against_the_top_on_the_structures_mesh": -0.28, "parting_Ru1–C16_Å": 1.97, "bonded": "Ru to 2 Ru and 1 Si; C to 1 Ru"}, "top": {"eV_against_the_top_on_the_structures_mesh": 0.0, "parting_Ru1–C16_Å": 2.41, "bonded": "Ru to 2 Ru and 2 Si; C to 1 Ru"}, "after": {"eV_against_the_top_on_the_structures_mesh": -0.4, "parting_Ru1–C16_Å": 3.64, "bonded": "Ru to 2 Ru and 2 Si; C to 1 Ru"}}, "at_the_top": {"bonds_to_the_slab_Å": {"Ru1–Si(s)": [2.36, 2.61], "Ru1–Ru(s)": [2.58, 3.13], "C16–Ru(s)": [1.96]}, "own_bonds_Å": {"Ru1–C2": 2.16, "Ru1–C4": 2.2, "C2–C4": 1.43, "Ru1–C6": 2.27, "C4–C6": 1.42, "C6–C8": 1.51, "C8–C11": 1.53, "Ru1–C14": 2.18, "C2–C14": 1.44, "C11–C14": 1.51, "Ru1–C16": 2.41, "C16–O17": 1.18}, "bader_charge_e": -0.31, "bader_charges_e": {"Ru1": 0.14, "C2": -0.1, "C4": -0.08, "C6": -0.09, "C8": 0.04, "C11": 0.05, "C14": -0.11, "C16": 0.77, "O17": -1.12}, "work_function_eV": {"clean": 5.14, "with_it": 4.34}, "d_band_centre_of_the_bonded_atoms_when_clean_eV": -1.33, "largest_move_of_a_slab_atom_Å": 0.27, "wavenumbers_cm-1": "134i 60 64 73 91 112 149 167 181 242 275 298 368 375 425 438 520 544 585 769 811 826 841 872 905 928 981 991 998 1059 1100 1123 1153 1210 1247 1296 1316 1382 1394 1409 1436 1444 1825 2784 2899 2911 2937 3001 3041 3082 3109", "structure_Å": "Ru1 0.00 0.00 1.85; C2 -0.17 -0.13 3.99; H3 -0.96 0.45 4.46; C4 1.10 0.46 3.70; H5 1.31 1.50 3.96; C6 1.98 -0.32 2.92; H7 2.87 0.17 2.52; C8 2.11 -1.81 3.16; H9 2.87 -1.97 3.94; H10 2.52 -2.29 2.25; C11 0.77 -2.45 3.54; H12 0.55 -3.31 2.87; H13 0.80 -2.86 4.56; C14 -0.36 -1.44 3.44; H15 -1.37 -1.85 3.48; C16 -0.32 2.39 1.98; O17 -0.71 2.81 3.01; Si(s) 1.32 0.26 -0.09; Si(s) -0.57 -1.98 0.24; Ru(s) 0.17 2.58 0.09; Ru(s) -1.54 0.27 -0.20"}}, "run_times": ["a search for a fragment's poses with the learned potential PET-MAD (81 atoms): 775 s on 16 vCPUs (AMD EPYC).", "a search for a step's saddles with the learned potential PET-MAD (81 atoms): 1,015 s on 16 vCPUs (AMD EPYC).", "rev-vdW-DF2 search for a saddle and its ends in our DFT code, with the learned potential PET-MAD choosing the steps (81 atoms): 594 s on 16 vCPUs (AMD EPYC).", "rev-vdW-DF2 relaxation of a slab in our DFT code (64 atoms): 22 s on 16 vCPUs (AMD EPYC).", "rev-vdW-DF2 single point on a slab in our DFT code, with a search for lower electronic states, 3 runs (64 to 81 atoms): 13 to 228 s each on 16 vCPUs (AMD EPYC).", "r²SCAN+rVV10 single point on a slab in our DFT code, with a search for lower electronic states, 2 runs (64 to 81 atoms): 79 to 89 s each on 16 vCPUs (AMD EPYC).", "optB88-vdW single point on a slab in our DFT code, with a search for lower electronic states, 2 runs (64 to 81 atoms): 22 to 55 s each on 16 vCPUs (AMD EPYC).", "RPBE single point on a slab in our DFT code, with a search for lower electronic states, 2 runs (64 to 81 atoms): 19 to 41 s each on 16 vCPUs (AMD EPYC).", "searches for saddles and their ends with a learned potential, and not DFT (81 atoms): 26 s on one shared H100.", "rev-vdW-DF2 force constants of an adsorbate by finite differences in our DFT code, 3 runs (81 atoms): 534 to 726 s each on 16 vCPUs (AMD EPYC)."]}